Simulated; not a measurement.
{"formula": "K2HfCl2F4", "space_group": "C2/m", "property": "electric field gradients and quadrupole couplings", "method": {"name": "r²SCAN", "program": "dft", "known_error": "In our tests on 74 crystals, 83 quadrupole couplings of various elements lay typically 10% from the measured ones, and within 25% four times in five, though small ones can be far off."}, "notes": ["The gradients are for atoms at rest. Vzz is the tensor's principal value of largest size. A coupling is the size of eQVzz/h, for the isotope's tabulated quadrupole moment Q (Stone, IAEA, INDC(NDS)-0833, 2021).", "Spin–orbit coupling is left out, which can move the gradients at and beside Hf. In our tests it moved some heavy elements' by next to nothing, and Bi's in Bi₂Se₃ by over half.", "The remaining notes are on the crystal's structure and ground state.", "The gap of a halide in r²SCAN is typically 25 to 35% too narrow, by our tests."], "values": {"sites": {"K": {"Vzz_1e21_V_per_m2": 1.25, "asymmetry": 0.49, "isotope": "39K", "quadrupole_coupling_size_MHz": 1.82, "highest_NQR_line_MHz": 0.947}, "Hf": {"Vzz_1e21_V_per_m2": 40.8, "asymmetry": 0.36, "isotope": "177Hf", "quadrupole_coupling_size_MHz": 3324, "highest_NQR_line_MHz": 703}, "Cl": {"Vzz_1e21_V_per_m2": 6.88, "asymmetry": 0.06, "Vzz_axis": "towards a neighbouring Hf", "isotope": "35Cl", "quadrupole_coupling_size_MHz": 13.6, "highest_NQR_line_MHz": 6.8}, "F": {"Vzz_1e21_V_per_m2": 2.69, "asymmetry": 0.8}}}, "structure": {"cell": {"a": 12.017, "b": 6.043, "c": 5.079, "beta": 94.13}, "sites": [["K", "4i", 0.3648, 0, 0.3545], ["Hf", "2a", 0, 0, 0], ["Cl", "4i", 0.1891, 0, 0.8236], ["F", "8j", 0.0488, 0.2395, 0.2503]], "relaxed_in": "r²SCAN", "starting_structure": "a calculated one from the Alexandria database"}, "ground_state": {"method": "r²SCAN", "program": "dft", "energy_above_hull_meV_per_atom": 44, "magnetic_order": "none"}, "notes_on_the_results": {"notes": ["By Löwdin's projections, Cl's p orbital along the axis of Vzz holds 1.78 electrons, and the two across it 1.90 each on average. These counts move charge from anions to cations, so they compare only between sites with like neighbours, and to about 0.03 electron. In our tests an imbalance of under 0.2 electron followed the gradient poorly."]}, "run_times": {"this_property": ["r²SCAN single point with electric field gradients (9 atoms, 192 k-points): 10 s on 4 vCPUs (Intel Xeon).", "r²SCAN single point (9 atoms, 192 k-points): 22 s on 4 vCPUs (Intel Xeon).", "Together these used 2.1 vCPU-minutes."]}}